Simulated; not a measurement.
{"formula": "La2Ti3O9", "space_group": "P2_1", "property": "effective masses", "method": {"name": "r²SCAN without spin–orbit coupling or phonons, as the bare bands' conductivity masses, averaged over each edge's carriers at 300 K", "program": "The DFT code and BoltzTraP2 26.3.1", "known_error": "We have no test on bands as narrow as its holes', whose masses depend strongly on the functional, and whose real carriers often hop as small polarons, while in our tests the electrons' masses of 12 semiconductors were 8% off HSE06's."}, "notes": ["A carrier's mass is the harmonic mean over directions.", "The distance to the next band is the least at one k-point, among the states within 0.1 eV of the edge.", "Values are capped at 50 mₑ. A heavier mass is only rough, and the interpolation's noise can make it far too light.", "Coordinates of k are in the reciprocal axes of the conventional cell.", "The remaining notes are on the crystal's structure and ground state.", "In a wide-gap oxide of Ti, V, Nb, Ta, Mo or W, the gap in r²SCAN is typically 0 to 15% below the measured edge of absorption, by our tests."], "caution": "The crystal's structure or ground state is in some doubt; see the notes after the results.", "values": {"electron_mass_mₑ": 2.5, "electron_masses_by_direction_mₑ": {"along b": 0.85, "at 17° from the normal to the ab plane": "over 50", "at 17° from a": "over 50"}, "electron_density_of_states_mass_mₑ": 7.1, "effective_density_of_conduction_states_at_300_K_per_cm3": 4.8e+20, "conduction_bottom_at": "Γ", "distance_to_the_next_conduction_band_eV": 0.27, "hole_mass_mₑ": 9.2, "hole_masses_by_direction_mₑ": {"at 3° from c": 4.7, "along b": 10, "at 3° from the normal to the bc plane": "over 50"}, "hole_density_of_states_mass_mₑ": 9.5, "effective_density_of_valence_states_at_300_K_per_cm3": 7.3e+20, "valence_top_at": "zone-boundary point k = (0.5, 0, 0)", "distance_to_the_next_valence_band_eV": 0.0}, "structure": {"cell": {"a": 8.482, "b": 5.816, "c": 8.754, "beta": 113.81}, "sites": [["La", "2a", 0.2022, 0, 0.0852], ["La", "2a", 0.1789, 0.5115, 0.7419], ["Ti", "2a", 0.0988, 0.4643, 0.3055], ["Ti", "2a", 0.4737, 0.9357, 0.8146], ["Ti", "2a", 0.4956, 0.7334, 0.4771], ["O", "2a", 0.0048, 0.2453, 0.1458], ["O", "2a", 0.0085, 0.724, 0.1933], ["O", "2a", 0.0263, 0.3773, 0.458], ["O", "2a", 0.3126, 0.3708, 0.0311], ["O", "2a", 0.3275, 0.8671, 0.908], ["O", "2a", 0.3466, 0.9755, 0.3924], ["O", "2a", 0.3423, 0.4632, 0.3785], ["O", "2a", 0.4073, 0.7038, 0.6655], ["O", "2a", 0.4345, 0.2205, 0.7035]], "relaxed_in": "r²SCAN", "starting_structure": "a calculated one from the Alexandria database"}, "ground_state": {"method": "r²SCAN", "program": "dft", "energy_above_hull_meV_per_atom": 90, "magnetic_order": "none"}, "notes_on_the_results": {"notes": ["Electrons, whose edge lies at Γ: 0.85 mₑ along b, 400 at 17° from the normal to the ab plane and 940 at 17° from a, with a harmonic mean of 2.53. Their density-of-states mass, with all bands and valleys, is 7.14 mₑ. At the edge's own wavevector, the next band lies 0.35 eV higher. Among the states within 0.1 eV of the edge, that vertical distance falls to about 0.27 eV.", "The valence band comes within 0.02 eV of its top at Γ too.", "Holes, whose edge lies at the zone-boundary point k = (0.5, 0, 0): 4.70 mₑ at 3° from c, 10.5 along b and 52 at 3° from the normal to the bc plane, with a harmonic mean of 9.16. Their band comes within 0.02 eV of that edge at Γ, where the gap counts as direct. Their density-of-states mass, with all bands and valleys, is 9.45 mₑ. At the edge's own wavevector, the next band lies 0.11 eV lower. Among the states within 0.1 eV of the edge, that vertical distance falls to zero.", "The remaining notes are on the crystal's structure and ground state.", "The crystal's relaxation moved far from the starting structure.", "Another structure of this formula, one from the Materials Project in space group C2, lies 60 meV per atom below the crystal."]}, "run_times": {"this_property": ["r²SCAN single point with band energies, 5 runs (28 atoms, 24 k-points): from 27 s (bands at 46 k-points) to 2.1 min (bands at 320 k-points) on 16 vCPUs (AMD EPYC), summing to 6.3 min.", "BoltzTraP2, band interpolation and Boltzmann transport (28 atoms, 8 bands, 554 irreducible k-points): 5 s on 4 vCPUs (AMD EPYC).", "Together these used 1.7 vCPU-hours."]}}